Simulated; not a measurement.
{"formula": "LiAtO3", "space_group": "P6_3", "property": "refractive index and optical absorption", "method": {"name": "r²SCAN by independent particles, moved to HSE06's gap, without excitons, local fields, phonons or spin–orbit coupling", "program": "dft", "known_error": "In our tests on 54 crystals with direct gaps over 1.2 eV, it missed the refractive index measured below the gap by 3% on average, while Abbe numbers were about a quarter too high, and absorption near the edge was often only half the measured."}, "notes": ["If p, d or f levels of At form a band edge, spin–orbit coupling mixes them, which can brighten a weak or forbidden transition, though not one that parity forbids, and can shrink the spread between polarisations.", "The onsets share the error of HSE06's gap. We have no test against measurement on compounds of Po or At, and in our tests on 56 of Tl, Pb or Bi, HSE06 without spin–orbit coupling missed the measured gap by 0.5 eV on average, and was usually too wide.", "Coordinates of k are in the reciprocal axes of the conventional cell.", "The remaining notes are on the crystal's structure and ground state.", "Nearly all the compounds of At from which the hull is built are copies of like elements' compounds, so a missing competing phase is likelier than usual.", "Spin–orbit coupling, left out unless a result names it, is strong in At. In our r²SCAN tests it raised four astatides' formation energies by 0.2 eV per At atom, lowered KAtF₄'s by as much, and narrowed the astatides' gaps by up to 0.9 eV.", "The gap in r²SCAN is typically 20 to 30% too narrow, by our tests.", "With spin–orbit coupling a gap in r²SCAN is usually too narrow, so it needn't be nearer the real one than the gap without."], "caution": "Some of these results are doubtful; see the notes after them.", "values": {"refractive_index_at_long_wavelengths": 2.22, "electronic_permittivity": 4.91, "refractive_index_at_589_nm": 2.3, "refractive_index_at_589_nm_by_polarisation": {"across c": 2.36, "along c": 2.18}, "birefringence_at_long_wavelengths": 0.153, "birefringence_at_589_nm": 0.171, "abbe_number": 20, "onset_of_direct_absorption_at_1_per_μm_eV": 4.36, "onset_above_band_gap_eV": 0.46, "onset_of_direct_absorption_at_10_per_μm_eV": 4.52, "direct_absorption_at_589_nm_per_μm": 0, "efficiency_of_an_ideal_solar_cell_0.5_μm_thick_by_direct_absorption_percent": 0.0}, "structure": {"cell": {"a": 5.426, "c": 4.94}, "sites": [["Li", "2a", 0, 0, 0], ["At", "2b", "1/3", "2/3", 0.0336], ["O", "6c", 0.0535, 0.3354, 0.2418]], "relaxed_in": "r²SCAN", "starting_structure": "a guess, made by putting other elements into another crystal's structure, with its cell estimated from like compounds, by learned potentials and a fit to DFT's volumes"}, "ground_state": {"method": "r²SCAN", "program": "dft", "energy_above_hull_meV_per_atom": 26, "magnetic_order": "none"}, "notes_on_the_results": {"notes": ["Every transition is moved up by 0.78 eV, which makes the least direct gap 4.36 eV, as in HSE06. The band gap in HSE06 is 3.90 eV, and without phonons nothing is absorbed between the two.", "The transition across r²SCAN's least direct gap, at a point near k = (0.32, 0.34, 0.06), is weak: its Kane energy 2|p|²/m is 0.79 eV, as a mean over polarisations (1.2 across c and 0.00 along c). The first transition at that point whose mean Kane energy is 1 eV or more lies 0.67 eV higher.", "Some polarisation reaches 1 per μm at 4.36 eV, and at 4.47 eV all of them do, a spread of 0.11 eV. By axis, it is first reached at 4.36 eV across c and 4.47 eV along c.", "Up to 11 eV, the mean ε₂, smoothed by 0.1 eV, has peaks of 5.3 at 4.8 eV, 8.1 at 6.5 eV and 4.9 at 8.2 eV.", "Spin–orbit coupling, which is left out, narrows the least direct gap by 1.13 eV, and may move the onsets by as much. A solar cell's efficiency could be far from this one.", "The remaining notes are on the crystal's structure and ground state.", "The crystal lies 26 meV per atom above another structure of this formula, one built by analogy with a form of NaIO₃, in space group Pnma."]}, "run_times": {"this_property": ["HSE06 single point with band energies (10 atoms, 4×4×4 k-mesh, bands at 4 k-points): 44 s on 16 vCPUs (Intel Xeon).", "r²SCAN single point with independent-particle optics, 2 runs (10 atoms, 150 k-points): 13 s (1 k-point for the optics, 18 empty bands) and 7.1 min (29 empty bands, k·p interpolation between the k-points) on 4 vCPUs (Intel Xeon).", "Together these used 41 vCPU-minutes."]}}